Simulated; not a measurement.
{"formula": "NbN", "space_group": "P-6m2", "property": "dilute substitutional solute", "of": {"solute": "Pt"}, "method": {"name": "r²SCAN supercell, relaxed in a fixed cell and corrected for its strain", "program": "dft", "known_error": "In pure non-magnetic metals, plain r²SCAN missed 22 measured heats of solution by 0.13 eV on average and up to 0.5, 32 changes of volume by 0.6 Å³ and up to 3.8, with transition metals' the worst, and 18 bindings with a vacancy by 0.07 eV and up to 0.2, and all three heats at saturation were 0.3 to 0.7 eV too high; no compound was checked."}, "notes": ["One atom of Pt took the place of one of Nb or N in a supercell of 64 atoms that repeats every 9.7 Å, and the atoms were relaxed in the fixed cell. Each of two unlike sites was calculated.", "No site between the atoms was calculated. Each relaxation kept its starting symmetry, so a lower form with less would have been missed. Zero-point motion and the entropy of vibrations are left out.", "The remaining notes are on the crystal's structure and ground state.", "A real form can lie above another if it is made at high pressure or temperature. DFT can also misrank two forms, as r²SCAN puts rutile above anatase, and hcp Co above bcc."], "structure": {"cell": {"a": 2.953, "c": 2.877}, "sites": [["Nb", "1a", 0, 0, 0], ["N", "1d", "1/3", "2/3", 0.5]], "relaxed_in": "r²SCAN", "starting_structure": "a calculated one from the Materials Project"}, "values": {"replaces": "Nb", "heat_of_solution_from_its_element_eV": 3.29, "chemical_potential_of_the_replaced_atom_for_that_heat_from_its_element_eV": -1.63, "heat_of_solution_at_saturation_eV": 3.71, "change_of_volume_Å3_per_solute_atom": 1.6}, "ground_state": {"method": "r²SCAN", "program": "dft", "energy_above_hull_meV_per_atom": 6, "magnetic_order": "none"}, "notes_on_the_results": {"notes": ["Its heat of solution on Nb is 3.29 eV, counted from fcc Pt (space group Fm-3m). That is for the growth of the host that favours the solute most, with a chemical potential, counted from the element at 0 K, of −1.63 eV for Nb, in equilibrium with N₂ gas at 1000 K and 1 bar. It would be 6.88 eV on N, in the growth that favours each. So those differences aren't site preferences. In a growth in which the host is poorest in Nb, the Pt prefers the site of Nb to that of N by 4.72 eV. In a growth in which the host is poorest in N, the Pt prefers the site of Nb to that of N by 2.44 eV. At saturation the heat on Nb is 3.71 eV, with chemical potentials, counted from the elements at 0 K, of −0.42 eV for Pt and −1.63 eV for Nb, in equilibrium with N₂ gas at 1000 K and 1 bar and solid NbPt₃ from the Materials Project. The higher that is, the less dissolves.", "Relaxing moves the nearest atoms: 6 N by 0.18 Å outwards on average. By the cell's stress and the host's bulk modulus, each atom of Pt would swell the crystal by 1.6 Å³, or 15% of a mean atom's volume. The Pt has next to no moment.", "The remaining notes are on the crystal's structure and ground state.", "The crystal lies 6 meV per atom above another structure of this formula, one built by analogy with a form of TaN, in space group P-62m."]}, "run_times": {"this_property": ["Choice of a supercell: 4 s on 16 vCPUs (AMD EPYC).", "r²SCAN single point, 3 runs (2 atoms, 6,912 k-points): 8 to 14 s each on 4 vCPUs (AMD EPYC), summing to 32 s.", "r²SCAN single point, 4 runs (64 atoms): from 52 s (3×3×3 k-mesh, spin-polarised) to 2.8 min (6×6×6 k-mesh) on 16 vCPUs (AMD EPYC), summing to 7.0 min.", "r²SCAN relaxation in a fixed cell, 4 runs (64 atoms, 3×3×3 k-mesh): from 51 s (4 steps) to 62 s (6 steps) on 16 vCPUs (AMD EPYC), summing to 3.7 min.", "Together these used 2.9 vCPU-hours.", "Its runs, timed or not, include those on the perfect crystal, but not any shared ones behind its elements' energies and its competing phases."]}}